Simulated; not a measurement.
{"formula": "C18H16CuNa2O16", "space_group": "P-1", "property": "electric field gradients and quadrupole couplings", "method": {"name": "r²SCAN+rVV10", "program": "dft", "known_error": "In our tests on 74 crystals, none a known magnet or with a U, 83 quadrupole couplings lay typically 10% from the measured ones, but small ones can be far off, and in four salts with nearly degenerate d orbitals Fe's Mössbauer splittings were mostly 1.6 to 3 times too large."}, "notes": ["The gradients are for atoms at rest. Vzz is the tensor's principal value of largest size. A coupling is the size of eQVzz/h, for the isotope's tabulated quadrupole moment Q (Stone, IAEA, INDC(NDS)-0833, 2021). A site's number counts its element's sites in the structure's order.", "The gradients are those of the magnetic state, whose order, uneven filling of the orbitals or slight distortion can give a site a gradient or an asymmetry that the structure's symmetry forbids. Where it makes a site's atoms differ, the largest is given. An NQR line leaves out the hyperfine field of that order, which would split it.", "Our tests had no ²H. Where water or a CH₃, NH₃ or NH₄ group turns, a measured coupling is an average, and can be far smaller.", "The remaining notes are on the crystal's structure and ground state.", "r²SCAN binds monovalent Cu in oxides too weakly against divalent Cu and the metal, by about 0.1 eV for each Cu atom in our test against measurement. So it makes Cu₂O unstable against CuO and Cu, though the real one is stable.", "Without a U, the gap in r²SCAN+rVV10 of a compound with moments on an open d shell can be several times too narrow.", "r²SCAN+rVV10 can choose the wrong magnetic order, or give one to a crystal that really has none."], "caution": "Some of these results are doubtful; see the notes after them.", "values": {"sites": {"Na": {"Vzz_1e21_V_per_m2": 0.54, "asymmetry": 0.84, "isotope": "23Na", "quadrupole_coupling_size_MHz": 1.35, "highest_NQR_line_MHz": 0.748}, "Cu": {"Vzz_1e21_V_per_m2": -5.81, "asymmetry": 0.04, "Vzz_axis": "at 87° to its shortest bond (to O)", "isotope": "63Cu", "quadrupole_coupling_size_MHz": 30.9, "highest_NQR_line_MHz": 15.5}, "H1": {"Vzz_1e21_V_per_m2": 3.12, "asymmetry": 0.15, "isotope": "2H", "quadrupole_coupling_size_MHz": 0.215, "highest_NQR_line_MHz": 0.17}, "H2": {"Vzz_1e21_V_per_m2": 2.87, "asymmetry": 0.06, "isotope": "2H", "quadrupole_coupling_size_MHz": 0.199, "highest_NQR_line_MHz": 0.152}, "H3": {"Vzz_1e21_V_per_m2": 3.46, "asymmetry": 0.11, "isotope": "2H", "quadrupole_coupling_size_MHz": 0.239, "highest_NQR_line_MHz": 0.186}, "H4": {"Vzz_1e21_V_per_m2": 3.59, "asymmetry": 0.14, "isotope": "2H", "quadrupole_coupling_size_MHz": 0.248, "highest_NQR_line_MHz": 0.194}, "H5": {"Vzz_1e21_V_per_m2": 2.36, "asymmetry": 0.11, "isotope": "2H", "quadrupole_coupling_size_MHz": 0.163, "highest_NQR_line_MHz": 0.127}, "H6": {"Vzz_1e21_V_per_m2": 2.84, "asymmetry": 0.04, "isotope": "2H", "quadrupole_coupling_size_MHz": 0.197, "highest_NQR_line_MHz": 0.149}, "H7": {"Vzz_1e21_V_per_m2": 4.25, "asymmetry": 0.1, "isotope": "2H", "quadrupole_coupling_size_MHz": 0.294, "highest_NQR_line_MHz": 0.228}, "H8": {"Vzz_1e21_V_per_m2": 2.91, "asymmetry": 0.05, "isotope": "2H", "quadrupole_coupling_size_MHz": 0.201, "highest_NQR_line_MHz": 0.153}, "C1": {"Vzz_1e21_V_per_m2": 3.75, "asymmetry": 0.4}, "C2": {"Vzz_1e21_V_per_m2": 3.01, "asymmetry": 0.16}, "C3": {"Vzz_1e21_V_per_m2": 3.54, "asymmetry": 0.06}, "C4": {"Vzz_1e21_V_per_m2": 2.58, "asymmetry": 0.45}, "C5": {"Vzz_1e21_V_per_m2": 3.56, "asymmetry": 0.55}, "C6": {"Vzz_1e21_V_per_m2": 3.57, "asymmetry": 0.82}, "C7": {"Vzz_1e21_V_per_m2": 3.21, "asymmetry": 0.03}, "C8": {"Vzz_1e21_V_per_m2": 2.32, "asymmetry": 0.59}, "C9": {"Vzz_1e21_V_per_m2": 2.28, "asymmetry": 0.39}, "O1": {"Vzz_1e21_V_per_m2": -12.3, "asymmetry": 0.6, "isotope": "17O", "quadrupole_coupling_size_MHz": 7.61, "highest_NQR_line_MHz": 2.15}, "O2": {"Vzz_1e21_V_per_m2": -12.9, "asymmetry": 0.79, "isotope": "17O", "quadrupole_coupling_size_MHz": 7.98, "highest_NQR_line_MHz": 2.19}, "O3": {"Vzz_1e21_V_per_m2": 9.79, "asymmetry": 0.66, "isotope": "17O", "quadrupole_coupling_size_MHz": 6.06, "highest_NQR_line_MHz": 1.7}, "O4": {"Vzz_1e21_V_per_m2": 10.9, "asymmetry": 0.54, "isotope": "17O", "quadrupole_coupling_size_MHz": 6.77, "highest_NQR_line_MHz": 1.93}, "O5": {"Vzz_1e21_V_per_m2": 12.5, "asymmetry": 0.2, "isotope": "17O", "quadrupole_coupling_size_MHz": 7.71, "highest_NQR_line_MHz": 2.29}, "O6": {"Vzz_1e21_V_per_m2": -14.2, "asymmetry": 0.87, "isotope": "17O", "quadrupole_coupling_size_MHz": 8.82, "highest_NQR_line_MHz": 2.38}, "O7": {"Vzz_1e21_V_per_m2": -14.2, "asymmetry": 0.21, "isotope": "17O", "quadrupole_coupling_size_MHz": 8.79, "highest_NQR_line_MHz": 2.61}, "O8": {"Vzz_1e21_V_per_m2": -14.5, "asymmetry": 0.15, "isotope": "17O", "quadrupole_coupling_size_MHz": 9.0, "highest_NQR_line_MHz": 2.69}}}, "structure": {"cell": {"a": 6.736, "b": 6.783, "c": 11.875, "alpha": 105.26, "beta": 93.48, "gamma": 108.53}, "sites": [["Na", "2i", 0.3847, 0.3503, 0.8762], ["Cu", "1a", 0, 0, 0], ["H", "2i", 0.0145, 0.394, 0.7714], ["H", "2i", -0.0029, 0.7019, 0.5841], ["H", "2i", 0.0605, 0.8408, 0.2112], ["H", "2i", 0.1693, 0.4705, 0.0934], ["H", "2i", 0.129, 0.2137, 0.6352], ["H", "2i", 0.1905, 0.6834, 0.413], ["H", "2i", 0.2176, 0.6585, 0.0358], ["H", "2i", 0.2326, 0.1533, 0.3555], ["C", "2i", 0.1462, 0.8011, 0.81], ["C", "2i", 0.1655, 0.732, 0.5976], ["C", "2i", 0.2726, 0.7219, 0.5015], ["C", "2i", 0.2733, 0.7835, 0.711], ["C", "2i", 0.3923, 0.1437, 0.1528], ["C", "2i", 0.4003, 0.2493, 0.5869], ["C", "2i", 0.4012, 0.1838, 0.3683], ["C", "2i", 0.4897, 0.7626, 0.5181], ["C", "2i", 0.4925, 0.8267, 0.7286], ["O", "2i", -0.0076, 0.639, 0.8106], ["O", "2i", 0.046, 0.2579, 0.7575], ["O", "2i", 0.1951, 0.9882, 0.8848], ["O", "2i", 0.2034, -0.0029, 0.1232], ["O", "2i", 0.195, 0.2089, 0.5609], ["O", "2i", 0.253, 0.5325, 0.0388], ["O", "2i", 0.4776, 0.2624, 0.0942], ["O", "2i", 0.492, 0.2909, 0.6869]], "relaxed_in": "r²SCAN+rVV10", "starting_structure": "a measured one from the Crystallography Open Database"}, "ground_state": {"method": "r²SCAN+rVV10", "program": "dft", "energy_above_hull_meV_per_atom": 125, "magnetic_order": "ferromagnetic", "kind_of_order_is_decided_in_this_method": false}, "notes_on_the_results": {"notes": ["By Löwdin's projections, Cu's d orbitals hold 9.31 electrons, and dxy + dx²−y² − (dxz + dyz)/2 − dz² is −0.58, with z along the axis of Vzz. These counts move charge from anions to cations, so they compare only between sites with like neighbours, and to about 0.03 electron. A positive imbalance makes Vzz more positive, but uneven p orbitals, which aren't counted, often outweigh it.", "Where the asymmetry is near 1, Vzz's sign and axis say little.", "The remaining notes are on the crystal's structure and ground state.", "Its volume ends 5% smaller than in the measured structure from which it began.", "The magnetic order is undecided, since the lowest states are too close to rank with confidence."]}, "run_times": {"this_property": ["r²SCAN+rVV10 single point with electric field gradients (53 atoms, 96 k-points, spin-polarised): 1.8 min on 16 vCPUs (AMD EPYC).", "r²SCAN+rVV10 single point (53 atoms, 96 k-points, spin-polarised): 1.8 min on 16 vCPUs (AMD EPYC).", "Together these used 57 vCPU-minutes."]}}